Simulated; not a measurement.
{"series": "3 layers of MoS₂, stacked as AbA CaC AbA", "what_changes": "the density of added electrons", "about": "These values are gathered from the members' own records, and the series may have further members that aren't given here. A pair of members is compared in the methods that have both. The methods disagree on it if two put it in opposite orders, each by more than any stated margin, and it's otherwise too close to tell if one is within that margin. Signs are counted likewise. A percentage is null where the mean size is within the margin. Agreement between methods doesn't show that they're right.", "quantities": [{"quantity": "the potential's step in the stack, in mV", "methods_and_checks": ["Plane-wave PAW DFT in VASP, for free-standing layers with static nuclei, each in its method's own structure. Each layer's type of structure is assumed, and it may never have been made in that form. A stacking's letters are its planes' sites from the bottom, with capitals for the anions and a space between layers. A step is the electrostatic potential in the vacuum above less that below. With carriers, r²SCAN+rVV10's steps are 38% off those measured in bilayers over one gate, and mostly too high. The atoms are held."], "members": [{"member": "−3×10¹³ electrons/cm²", "r²SCAN+rVV10": 0.0, "rev-vdW-DF2": 0.0, "rev-vdW-DF2 with spin–orbit coupling": 0.0, "LDA": 0.0}, {"member": "−1×10¹³ electrons/cm²", "r²SCAN+rVV10": 0.0, "rev-vdW-DF2": 0.0, "rev-vdW-DF2 with spin–orbit coupling": 0.0, "LDA": 0.0}, {"member": "−0.3×10¹³ electrons/cm²", "r²SCAN+rVV10": 0.0, "rev-vdW-DF2": 0.0, "rev-vdW-DF2 with spin–orbit coupling": 0.0, "LDA": 0.0}, {"member": "0×10¹³ electrons/cm²", "r²SCAN+rVV10": 0.0, "rev-vdW-DF2": 0.0, "rev-vdW-DF2 with spin–orbit coupling": 0.0, "LDA": 0.0}, {"member": "+0.3×10¹³ electrons/cm²", "r²SCAN+rVV10": 0.0, "rev-vdW-DF2": 0.0, "rev-vdW-DF2 with spin–orbit coupling": 0.0, "LDA": 0.0}, {"member": "+1×10¹³ electrons/cm²", "r²SCAN+rVV10": 0.0, "rev-vdW-DF2": 0.0, "rev-vdW-DF2 with spin–orbit coupling": 0.0, "LDA": 0.0}, {"member": "+3×10¹³ electrons/cm²", "r²SCAN+rVV10": 0.0, "rev-vdW-DF2": 0.0, "rev-vdW-DF2 with spin–orbit coupling": 0.0, "LDA": 0.0}], "agreement": {"margin": 0.5, "all methods": {"on_each_member's_sign": {"agree": 0, "disagree": 0, "too_close_to_tell": 7}, "on_each_pair's_order": {"agree": 0, "disagree": 0, "too_close_to_tell": 21}}, "rev-vdW-DF2 against r²SCAN+rVV10": {"on_each_member's_sign": {"agree": 0, "disagree": 0, "too_close_to_tell": 7}, "on_each_pair's_order": {"agree": 0, "disagree": 0, "too_close_to_tell": 21}, "mean_difference": 0.0, "mean_absolute_difference_as_percent_of_the_mean_size": null, "mean_absolute_difference_in_changes_between_members_as_percent_of_their_mean_size": null}, "rev-vdW-DF2 with spin–orbit coupling against r²SCAN+rVV10": {"on_each_member's_sign": {"agree": 0, "disagree": 0, "too_close_to_tell": 7}, "on_each_pair's_order": {"agree": 0, "disagree": 0, "too_close_to_tell": 21}, "mean_difference": 0.0, "mean_absolute_difference_as_percent_of_the_mean_size": null, "mean_absolute_difference_in_changes_between_members_as_percent_of_their_mean_size": null}, "LDA against r²SCAN+rVV10": {"on_each_member's_sign": {"agree": 0, "disagree": 0, "too_close_to_tell": 7}, "on_each_pair's_order": {"agree": 0, "disagree": 0, "too_close_to_tell": 21}, "mean_difference": 0.0, "mean_absolute_difference_as_percent_of_the_mean_size": null, "mean_absolute_difference_in_changes_between_members_as_percent_of_their_mean_size": null}}}]}